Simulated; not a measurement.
{"material": "amorphous SiO₂/largely crystalline HfO₂ with an oxide layer of 50% Lu and 50% V", "family": "dipole layers between amorphous silica and largely crystalline hafnia", "design": {"dopant": "V", "codopant": "Lu", "share": 50}, "added_cations_1e14_per_cm2": {"Lu": 3.63, "V": 3.63}, "method": "Learned potentials made this structure. NEP89 quenched the two films, and PET-MAD relaxed them, and then, with every mass set to 25 u, melted the middle of the stack at 5000 K, held it at 3200 K for 4.5 ps, cooled it to 1400 K in 9 ps and then to 100 K, and relaxed it. r²SCAN at 500 eV (PAW, Γ point, dipole correction) then relaxed it for up to 12 steps, towards 0.12 eV/Å. Atoms tagged 0 stayed where the potentials put them, and those tagged 2 moved as one body. The undoped stacks' and crystalline oxides' values were calculated beforehand in the DFT code, with the same PAW files. A threshold shift is the vacuum step of a blank, which is the same stack with a layer of HfO₂, less this stack's.", "check_against_measurements": "This method missed its check: for six elements, differences between mean shifts were 0.32 V off, where 0.25 was allowed and predicting no change gives 0.44. That supports a large change's direction, and not its size. The other quantities are unchecked. No measured shift was compared for Lu. No measured shift was compared for V.", "limits": "There is no silicon channel, gate metal or fixed charge, and the layer was put at the interface by hand. The potentials have no explicit long-range electrostatics. PET-MAD's energies favour large dipoles more than r²SCAN's do, so it probably exaggerates differences between layers. The slab's free faces can set its gap. The melt's height is fixed by an assumed volume for each oxide, which the added thickness mostly repeats.", "note": "This is one small glass. Its step scatters from glass to glass by 0.6 to 1.2 V, depending on the layer, so only the mean of many is a prediction. A state's shares are as the DFT code divides it among the atoms, and another division would give other shares.", "zero_of_the_shifts": "The blank only adds HfO₂ to HfO₂, which should shift nothing, yet its vacuum step lies 0.26 ± 0.05 V from that of the stack with no layer, for an unknown cause. So the zero of these shifts is unsure by about that much, and those from the blank were mostly more negative than the measured ones. This layer's mean shift is negative from the blank and positive from the stack with no layer, so the calculation doesn't show which way it moves a threshold.", "threshold_shift_of_all_cells_V": {"mean": -0.132, "standard_error": 0.076, "cells": 128, "mean_from_the_stack_with_no_layer": 0.132}, "r2SCAN": {"vacuum_step_hafnia_less_silica_eV": -2.778, "slab_gap_eV": 1.937, "highest_filled_state_shares": {"Si": 0.04, "O": 0.91, "Hf": 0.0, "Lu": 0.04, "V": 0.01}, "lowest_empty_state_shares": {"Si": 0.01, "O": 0.28, "Hf": 0.01, "Lu": 0.01, "V": 0.69}, "threshold_shift_V": 0.861, "largest_force_left_eV_per_angstrom": 0.582, "dopants": {"Lu": {"effective_coordination_number": 5.57, "oxygen_bond_angstrom": 2.212, "share_of_its_oxygens_on_Si": 0.33, "share_of_its_oxygens_on_Hf": 0.67}, "V": {"effective_coordination_number": 3.74, "oxygen_bond_angstrom": 1.721, "share_of_its_oxygens_on_Si": 0.19, "share_of_its_oxygens_on_Hf": 0.5}}, "Si_O_Si_bridges": 42, "oxygens_on_one_Si": 12, "O_O_bonds": 0}, "structure_from_the_learned_potentials": {"cell_angstrom": [10.5, 10.5, 29.0], "elements": "Si Si O O Si O Si O O O O O Si O O O Si O O O O Si O O Si O O O O O Si O O O O O O Si O O Si O O O Si O O O O O O Si O Si O O O Si O Si Si O Si Si Si Si Si O Si O Si O O O O Hf O Hf O O Hf O O Hf Hf Hf O Hf Hf O Hf O O O O O O O O Hf Hf O O O Hf Hf O Hf O O O O O Hf O O Hf Hf O O O Hf O O O O O Hf O O O Hf Hf O O O O Hf Hf Hf O O O O O O O O O O Lu O V O Lu O V O Lu V O O O O O Lu V O", "tags": "111011001010100101001111001110011000111011100111001000000111101000000110222122221111121121111222212122212212221121122211112111211122212211212121111111111111111111111111", "positions_angstrom": [[9.886, 4.245, 11.516], [10.474, 8.903, 15.527], [9.306, 7.694, 9.86], [8.092, 8.083, 7.586], [0.128, 2.551, 8.935], [3.012, 4.044, 15.959], [3.524, 4.917, 7.611], [3.116, 3.634, 6.667], [1.668, 9.778, 9.769], [4.098, 6.416, 5.119], [4.256, 3.196, 11.205], [0.769, 2.7, 5.69], [7.004, 7.267, 12.468], [2.774, 8.664, 6.089], [2.64, 6.227, 7.252], [7.681, 1.624, 9.54], [5.498, 5.743, 5.752], [8.352, 4.295, 10.954], [1.29, 6.825, 5.164], [4.812, 10.078, 5.683], [3.911, 8.446, 10.238], [4.466, 4.599, 10.4], [1.397, 9.127, 18.32], [3.716, 0.563, 10.624], [6.309, 0.128, 5.878], [5.06, 5.32, 7.258], [3.179, 7.844, 12.883], [1.79, 7.063, 11.03], [3.412, 4.607, 9.173], [6.863, 2.955, 7.321], [2.055, 2.389, 6.646], [5.16, 1.976, 9.064], [9.024, 7.39, 20.127], [10.346, 6.828, 7.505], [1.585, 2.335, 8.204], [8.13, 5.674, 8.599], [0.347, 10.37, 16.152], [7.572, 0.851, 11.003], [8.63, 1.141, 12.153], [6.619, 6.899, 5.695], [0.644, 0.181, 10.615], [0.173, 3.591, 10.211], [4.216, 5.951, 11.273], [3.594, 10.123, 8.118], [2.75, 7.057, 5.858], [6.997, 6.499, 11.044], [5.983, 4.56, 9.808], [10.226, 9.529, 11.393], [6.418, 1.572, 5.118], [9.166, 7.465, 5.264], [10.296, 1.076, 9.545], [3.431, 10.082, 6.512], [10.021, 4.987, 5.753], [7.791, 7.989, 5.978], [2.642, 0.963, 6.148], [6.151, 4.342, 5.144], [6.517, 0.387, 7.462], [3.346, 7.35, 11.305], [8.522, 7.924, 12.426], [3.271, 9.835, 9.672], [4.788, 1.757, 10.638], [9.66, 3.036, 7.673], [7.407, 5.26, 10.063], [9.029, 7.041, 8.425], [10.364, 6.546, 5.894], [6.956, 3.012, 5.688], [6.589, 1.735, 8.348], [8.534, 3.008, 5.291], [9.867, 3.431, 6.099], [1.172, 1.03, 11.852], [8.869, 8.728, 11.023], [7.341, 9.453, 5.425], [5.939, 7.389, 23.876], [8.331, 9.138, 21.868], [3.131, 0.388, 23.823], [5.384, 4.109, 18.353], [5.61, 2.138, 22.065], [9.748, 0.385, 22.354], [5.938, 0.389, 23.876], [3.081, 9.139, 21.866], [0.236, 3.912, 18.324], [4.284, 3.977, 20.197], [9.628, 2.132, 18.251], [2.978, 2.159, 19.691], [0.35, 0.33, 18.169], [7.082, 9.138, 23.453], [0.316, 4.188, 16.247], [8.348, 2.077, 19.788], [4.497, 7.388, 22.349], [9.995, 3.388, 12.946], [2.798, 9.125, 19.743], [3.38, 1.34, 15.681], [9.375, 5.478, 18.248], [5.61, 5.638, 22.064], [3.081, 2.139, 21.867], [0.689, 0.385, 23.879], [3.081, 5.642, 21.867], [0.564, 7.572, 16.277], [8.379, 3.889, 23.828], [8.116, 5.483, 19.743], [1.834, 5.635, 23.454], [5.938, 3.889, 23.878], [0.359, 9.137, 22.066], [4.093, 9.109, 18.153], [7.084, 5.638, 23.454], [1.834, 2.136, 23.454], [9.488, 3.865, 20.238], [7.083, 2.137, 23.454], [0.689, 3.886, 23.882], [3.129, 3.888, 23.822], [8.627, 4.96, 15.036], [1.471, 5.689, 18.046], [8.33, 2.139, 21.87], [5.101, 7.364, 17.895], [6.176, 4.409, 16.354], [3.13, 7.389, 23.825], [9.746, 7.386, 22.354], [4.498, 3.889, 22.35], [6.723, 8.743, 18.341], [10.298, 5.715, 12.018], [9.084, 2.284, 15.162], [2.781, 5.701, 19.773], [0.358, 5.636, 22.067], [9.3, 9.298, 18.147], [4.207, 7.382, 20.056], [6.382, 5.996, 18.922], [0.358, 2.136, 22.069], [2.191, 5.915, 16.083], [1.722, 3.826, 19.761], [1.623, 7.339, 20.074], [0.69, 7.386, 23.879], [1.835, 9.135, 23.453], [9.746, 3.886, 22.355], [8.782, 8.887, 15.549], [8.38, 7.388, 23.829], [8.38, 0.387, 23.827], [1.73, 0.585, 19.741], [8.162, 9.309, 19.767], [4.498, 0.39, 22.351], [0.916, 7.167, 12.803], [5.609, 9.139, 22.063], [9.545, 0.328, 20.206], [8.33, 5.64, 21.869], [7.015, 0.546, 19.702], [4.216, 0.381, 20.194], [6.064, 1.243, 11.488], [0.372, 8.915, 13.946], [1.065, 2.334, 14.658], [7.298, 0.383, 16.917], [1.652, 2.157, 17.678], [4.782, 7.952, 14.267], [6.528, 6.332, 13.841], [7.423, 9.279, 16.598], [7.7, 9.744, 10.6], [10.313, 0.869, 13.356], [5.926, 9.046, 15.817], [2.276, 2.459, 15.941], [4.006, 5.593, 18.122], [0.123, 7.405, 18.443], [7.094, 5.545, 15.452], [7.075, 3.57, 19.313], [3.89, 7.053, 16.079], [4.491, 2.269, 18.246], [1.576, 6.018, 14.236], [5.92, 8.412, 12.614], [5.393, 0.308, 18.33], [9.967, 3.556, 14.799], [7.02, 6.851, 16.495]]}, "structure_after_r2SCAN": {"cell_angstrom": [10.5, 10.5, 29.0], "elements": "Si Si O O Si O Si O O O O O Si O O O Si O O O O Si O O Si O O O O O Si O O O O O O Si O O Si O O O Si O O O O O O Si O Si O O O Si O Si Si O Si Si Si Si Si O Si O Si O O O O Hf O Hf O O Hf O O Hf Hf Hf O Hf Hf O Hf O O O O O O O O Hf Hf O O O Hf Hf O Hf O O O O O Hf O O Hf Hf O O O Hf O O O O O Hf O O O Hf Hf O O O O Hf Hf Hf O O O O O O O O O O Lu O V O Lu O V O Lu V O O O O O Lu V O", "tags": "111011001010100101001111001110011000111011100111001000000111101000000110222122221111121121111222212122212212221121122211112111211122212211212121111111111111111111111111", "positions_angstrom": [[9.828, 4.241, 11.322], [10.457, 8.731, 15.038], [9.317, 7.704, 9.843], [8.092, 8.083, 7.586], [0.12, 2.509, 8.869], [3.323, 3.58, 15.41], [3.524, 4.917, 7.611], [3.116, 3.634, 6.667], [1.668, 9.643, 9.731], [4.098, 6.416, 5.119], [4.183, 3.106, 11.176], [0.769, 2.7, 5.69], [6.929, 7.166, 12.335], [2.774, 8.664, 6.089], [2.64, 6.227, 7.252], [7.665, 1.657, 9.554], [5.498, 5.743, 5.752], [8.266, 4.261, 10.892], [1.29, 6.825, 5.164], [4.812, 10.078, 5.683], [3.95, 8.32, 10.079], [4.441, 4.51, 10.38], [1.315, 8.952, 17.782], [3.731, 0.414, 10.646], [6.309, 0.128, 5.878], [5.06, 5.32, 7.258], [3.036, 7.888, 12.602], [1.85, 6.81, 10.756], [3.384, 4.582, 9.165], [6.863, 2.955, 7.321], [2.055, 2.389, 6.646], [5.141, 1.914, 9.063], [9.065, 7.198, 19.49], [10.346, 6.828, 7.505], [1.585, 2.335, 8.204], [8.13, 5.674, 8.599], [0.368, 10.203, 15.622], [7.518, 0.846, 10.978], [8.574, 1.11, 12.128], [6.619, 6.899, 5.695], [0.625, 0.128, 10.454], [0.148, 3.574, 10.097], [4.25, 5.859, 11.274], [3.594, 10.123, 8.118], [2.75, 7.057, 5.858], [6.928, 6.561, 10.836], [5.948, 4.47, 9.781], [10.109, 9.595, 11.263], [6.418, 1.572, 5.118], [9.166, 7.465, 5.264], [10.273, 1.006, 9.391], [3.431, 10.082, 6.512], [10.021, 4.987, 5.753], [7.791, 7.989, 5.978], [2.642, 0.963, 6.148], [6.151, 4.342, 5.144], [6.517, 0.387, 7.462], [3.363, 7.222, 11.119], [8.366, 7.976, 12.317], [3.274, 9.734, 9.631], [4.74, 1.674, 10.617], [9.66, 3.036, 7.673], [7.34, 5.239, 9.981], [9.029, 7.041, 8.425], [10.364, 6.546, 5.894], [6.956, 3.012, 5.688], [6.589, 1.735, 8.348], [8.534, 3.008, 5.291], [9.867, 3.431, 6.099], [1.166, 0.997, 11.669], [8.768, 8.75, 10.934], [7.341, 9.453, 5.425], [5.966, 7.192, 23.215], [8.358, 8.941, 21.207], [3.158, 0.191, 23.162], [5.442, 3.918, 17.669], [5.637, 1.942, 21.404], [9.775, 0.188, 21.693], [5.965, 0.192, 23.215], [3.108, 8.943, 21.205], [0.315, 3.753, 17.747], [4.337, 3.79, 19.523], [9.721, 1.984, 17.635], [3.067, 1.945, 19.033], [0.399, 0.202, 17.625], [7.109, 8.941, 22.792], [0.652, 3.972, 15.737], [8.369, 1.902, 19.122], [4.524, 7.192, 21.688], [10.135, 3.329, 12.677], [2.802, 8.924, 19.12], [3.598, 0.625, 15.122], [9.431, 5.255, 17.62], [5.637, 5.441, 21.403], [3.108, 1.943, 21.206], [0.716, 0.188, 23.218], [3.108, 5.445, 21.206], [0.454, 7.377, 15.72], [8.406, 3.693, 23.167], [8.135, 5.295, 19.08], [1.861, 5.439, 22.793], [5.965, 3.693, 23.216], [0.386, 8.94, 21.405], [4.029, 8.894, 17.527], [7.11, 5.441, 22.793], [1.861, 1.939, 22.793], [9.522, 3.682, 19.607], [7.11, 1.941, 22.793], [0.716, 3.69, 23.221], [3.156, 3.692, 23.161], [8.864, 4.717, 14.774], [1.572, 5.523, 17.438], [8.358, 1.943, 21.208], [5.202, 7.23, 17.149], [6.242, 4.252, 15.761], [3.158, 7.192, 23.164], [9.773, 7.189, 21.693], [4.524, 3.693, 21.689], [6.687, 8.557, 17.915], [10.173, 5.717, 11.836], [9.331, 2.066, 14.832], [2.883, 5.538, 19.114], [0.386, 5.44, 21.406], [9.168, 9.052, 17.432], [4.247, 7.174, 19.459], [6.397, 5.79, 18.268], [0.385, 1.94, 21.408], [2.506, 5.467, 15.543], [1.802, 3.616, 19.111], [1.67, 7.131, 19.46], [0.717, 7.189, 23.218], [1.862, 8.938, 22.792], [9.773, 3.689, 21.694], [8.78, 8.857, 14.937], [8.407, 7.192, 23.168], [8.407, 0.19, 23.166], [1.777, 0.392, 19.185], [8.151, 9.126, 19.149], [4.525, 0.193, 21.69], [0.999, 6.99, 12.524], [5.636, 8.942, 21.402], [9.592, 0.132, 19.513], [8.358, 5.444, 21.208], [7.051, 0.394, 19.037], [4.266, 0.178, 19.532], [6.016, 1.212, 11.506], [0.457, 8.785, 13.508], [1.382, 1.969, 14.274], [7.375, 0.24, 16.335], [1.826, 1.804, 17.078], [4.297, 8.679, 14.114], [6.891, 5.885, 13.373], [7.559, 9.132, 16.134], [7.583, 9.752, 10.521], [10.325, 0.584, 13.169], [5.85, 8.855, 15.654], [2.616, 1.966, 15.392], [4.058, 5.418, 17.379], [0.139, 7.172, 17.831], [7.277, 5.375, 14.985], [7.139, 3.387, 18.632], [3.914, 6.989, 15.428], [4.572, 2.052, 17.582], [1.739, 5.691, 13.796], [5.748, 8.129, 12.758], [5.413, 0.054, 17.618], [10.067, 3.433, 14.429], [7.201, 6.734, 15.957]]}, "run_times": ["melt and quench of 2 cells with the learned potential PET-MAD, 64 runs (168 atoms): 2,407 to 5,410 s each on 4 vCPUs (AMD EPYC, Intel Xeon).", "r²SCAN relaxation, 128 runs (168 atoms): 108 to 1,601 s each on 16 vCPUs (AMD EPYC, Intel Xeon).", "HSE06 single point, 4 runs (168 atoms): 664 to 1,218 s each on 16 vCPUs (AMD EPYC, Intel Xeon)."]}